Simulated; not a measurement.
{"formula": "Na3CoH6", "space_group": "Pnma", "property": "orbital make-up of the electronic states", "method": {"name": "r²SCAN, with Löwdin's projections of the states", "program": "our DFT code", "known_error": "In our tests on 61 crystals, our DFT code and VASP agreed within 0.05 eV on a centre and 1 point on a share nine times in ten, but another choice of orbitals often changes a share by 10 to 60% of itself, and typically moves a centre by 0.1 eV, or by 0.3 for an early metal's d and 0.7 for a metal's p."}, "notes": ["Our DFT code projects the states on free atoms' orbitals, made orthogonal by Löwdin's method, and our own script averages over energy, so counts and shares are approximate.", "A shell's centre is the mean energy of the middle 80% of its filled states, over all its element's atoms, and its marks are the means around their 10% and 90% points. Its count includes its share of the bonds, so a formally empty shell has one too.", "Energies are from the valence-band top, and states are counted down to −12 eV. A shell may have gaps between its marks, so its centre is a mean and needn't be a level. Weight in a distant band can pull a mark far out, and the centre too.", "The shares of the highest filled and the lowest empty state are means over any states that are degenerate with them. Those within 0.3 eV can differ, since a flatter band nearby can outweigh that state.", "The rest of the states lies in shells that aren't named, such as most elements' outer s, or in no orbital, as between the atoms. Most metals' empty p shells aren't projected on, so their neighbours' counts and shares take in part of that weight.", "The remaining notes are on the crystal's structure and ground state.", "The gap in r²SCAN is typically 20 to 30% too narrow, by our tests."], "structure": {"cell": {"a": 8.99, "b": 5.051, "c": 9.288}, "sites": [["Na", "4c", 0.0446, 0.25, 0.1269], ["Na", "4c", 0.2175, 0.25, 0.7508], ["Na", "4c", 0.3969, 0.25, 0.0335], ["Co", "4c", 0.2214, 0.25, 0.3994], ["H", "4c", 0.1315, 0.25, 0.5384], ["H", "4c", 0.3064, 0.25, 0.2554], ["H", "8d", 0.1132, 0.0402, 0.3404], ["H", "8d", 0.1746, 0.5304, 0.9605]], "relaxed_in": "r²SCAN", "starting_structure": "a calculated one from the Open Quantum Materials Database"}, "values": {"filled_shells": {"Co 3d": {"electrons_per_atom": 8.0, "centre_eV": -0.62, "lower_mark_eV": -2.9, "upper_mark_eV": 0.0}, "H 1s": {"electrons_per_atom": 1.4, "centre_eV": -2.63, "lower_mark_eV": -5.2, "upper_mark_eV": -1.7}}, "shares_within_0.3_eV_of_the_valence_band_top_percent": {"Co 3d": 97, "H 1s": 1, "the rest": 3}, "shares_within_0.3_eV_of_the_conduction_band_bottom_percent": {"Co 3d": 40, "H 1s": 30, "the rest": 30}, "shares_of_the_highest_filled_state_percent": {"Co 3d": 99, "the rest": 1}, "shares_of_the_lowest_empty_state_percent": {"Co 3d": 43, "H 1s": 30, "the rest": 28}}, "ground_state": {"method": "r²SCAN", "program": "our DFT code", "energy_above_hull_meV_per_atom": 0, "magnetic_order": "none"}, "run_times": {"this_property": ["Our DFT code, r²SCAN single point with density of states (40 atoms, 45 k-points, 462-point k-mesh for the density of states): 50 s on 16 vCPUs (Intel Xeon)."]}}